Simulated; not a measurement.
{"formula": "Y2TaMnSi2", "space_group": "P-4m2", "property": "orbital make-up of the electronic states", "method": {"name": "r²SCAN, with Löwdin's projections of the states", "program": "our DFT code", "known_error": "In our tests on 61 crystals, our DFT code and VASP agreed within 0.05 eV on a centre and 1 point on a share nine times in ten, but another choice of orbitals often changes a share by 10 to 60% of itself, and typically moves a centre by 0.1 eV, or by 0.3 for an early metal's d and 0.7 for a metal's p."}, "notes": ["Our DFT code projects the states on free atoms' orbitals, made orthogonal by Löwdin's method, and our own script averages over energy, so counts and shares are approximate.", "A shell's centre is the mean energy of the middle 80% of its filled states, over all its element's atoms, and its marks are the means around their 10% and 90% points. Its count includes its share of the bonds, so a formally empty shell has one too.", "Energies are from the Fermi level, and states are counted down to −12 eV, or −17 for Y 4d, Ta 5d and Si 3p. A shell may have gaps between its marks, so its centre is a mean and needn't be a level. Weight in a distant band can pull a mark far out, and the centre too.", "Densities of states are of both spins, and are converged to about 5%, except beside narrow peaks and in dips. Those at the Fermi level are averaged over about 0.1 eV, so beside a steep edge they take in its tail.", "The rest of the states lies in shells that aren't named, such as most elements' outer s, or in no orbital, as between the atoms. Most metals' empty p shells aren't projected on, so their neighbours' counts and shares take in part of that weight.", "The d shell of Y is wide enough to take in part of the neighbours' states, so its weight in the filled states and at the Fermi level can be too high.", "These states are calculated without spin–orbit coupling, which would split Ta 5d.", "The remaining notes are on the crystal's structure and ground state.", "r²SCAN can give a metal moments that are too large, or that the real one lacks, and can choose the wrong order."], "values": {"filled_shells": {"Y 4d": {"electrons_per_atom": 2.1, "centre_eV": -1.97, "lower_mark_eV": -6.2, "upper_mark_eV": -0.3}, "Ta 5d": {"electrons_per_atom": 4.1, "centre_eV": -2.19, "lower_mark_eV": -5.4, "upper_mark_eV": -0.4}, "Mn 3d": {"electrons_per_atom": 5.7, "centre_eV": -2.46, "lower_mark_eV": -3.9, "upper_mark_eV": -0.7}, "Si 3p": {"electrons_per_atom": 3.2, "centre_eV": -2.72, "lower_mark_eV": -4.5, "upper_mark_eV": -0.9}}, "states_at_the_fermi_level_per_eV_per_atom": 0.44, "mean_states_per_eV_per_atom_in_ranges_from_the_fermi_level": {"−1.5 to 0 eV": 0.73, "−0.3 to 0 eV": 0.51, "0 to 0.3 eV": 0.43, "0 to 1.5 eV": 0.59}, "shares_at_the_fermi_level_percent": {"Y 4d": 38, "Ta 5d": 21, "Mn 3d": 19, "Si 3p": 12, "the rest": 10}, "states_at_the_fermi_level_per_eV_per_atom_of_its_element": {"Y 4d": 0.49, "Ta 5d": 0.56, "Mn 3d": 0.5, "Si 3p": 0.16}}, "structure": {"cell": {"a": 3.971, "c": 7.556}, "sites": [["Y", "2g", 0, 0.5, 0.3463], ["Ta", "1a", 0, 0, 0], ["Mn", "1b", 0.5, 0.5, 0], ["Si", "2g", 0, 0.5, 0.7718]], "relaxed_in": "r²SCAN", "starting_structure": "a calculated one from the Open Quantum Materials Database"}, "ground_state": {"method": "r²SCAN", "program": "our DFT code", "energy_above_hull_meV_per_atom": 62, "magnetic_order": "ferromagnetic"}, "notes_on_the_results": {"notes": ["Within 1.5 eV of the Fermi level the density of states, per eV and atom and averaged over about 0.1 eV, is highest (1.13) at −0.45 eV. Within 1.5 eV of the Fermi level it is lowest (0.41) at +0.20 eV."]}, "run_times": {"this_property": ["Our DFT code, r²SCAN single point with density of states (6 atoms, 405 k-points, 2,601-point k-mesh for the density of states, spin-polarised): 29 s on 16 vCPUs (AMD EPYC)."]}}